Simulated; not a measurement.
{"formula": "MgMoN2", "space_group": "P6_3/mmc", "property": "phonon-limited carrier mobility", "of": {"carriers": "holes"}, "method": {"name": "Iterated Boltzmann equation with all phonons and electron–phonon matrix elements in PBEsol at the structure given, dipoles and quadrupoles included, on bands that our own script fitted to HSE06's, without spin–orbit coupling", "program": "ABINIT 10.8.3, and our DFT code for HSE06's bands", "known_error": "It leaves out defects, dopants and two-phonon scattering, and in our tests on ten mobilities it gave 0.7 to 3.2 times the measured value, and typically 1.7 times."}, "notes": ["The conductivity mass is the harmonic mean over three axes.", "Values without an axis are means over directions.", "The acoustic phonons' share is that of the resistivity's mean over directions, on the coarser mesh of wavevectors."], "structure": {"cell": {"a": 2.909, "c": 10.527}, "sites": [["Mg", "2a", 0, 0, 0], ["Mo", "2c", "1/3", "2/3", 0.25], ["N", "4f", "1/3", "2/3", 0.6275]], "relaxed_in": "r²SCAN", "starting_structure": "a measured one from the Crystallography Open Database"}, "values": {"drift_mobility_300K_cm2_per_V_s": 600, "drift_mobility_by_axis_300K_cm2_per_V_s": {"a": 750, "c": 290}, "weighted_mobility_300K_cm2_per_V_s": 190, "diffusion_coefficient_300K_cm2_per_s": 16, "momentum_relaxation_time_300K_fs": 150, "acoustic_branches_share_of_resistance_to_nearest_5_percent": 0, "conductivity_mass_300K_in_electron_masses": 0.43, "conductivity_mass_by_axis_300K_in_electron_masses": {"a": 0.34, "c": 1.0}, "density_of_states_mass_of_all_valleys_300K_in_electron_masses": 0.47, "effective_density_of_states_300K_1e19_per_cm3": 0.82, "modelled_seebeck_coefficient_at_1e18_per_cm3_300K_microvolt_per_K": 340, "modelled_highest_power_factor_300K_microwatt_per_cm_K2": 19, "electronic_permittivity": 10.6, "static_permittivity": 14.7, "highest_phonon_energy_meV": 96}, "ground_state": {"method": "r²SCAN", "program": "our DFT code", "energy_above_hull_meV_per_atom": 0, "magnetic_order": "none"}, "notes_on_the_results": {"notes": ["The holes lie in one valley at Γ.", "The permittivities are PBEsol's, with its gap widened by 0.49 eV, as much as HSE06 widens it between PBEsol's edges. 1/ε∞ − 1/ε₀, together with the polar phonons' energy, sets how strongly those of long wavelength scatter. At shorter wavelengths the scattering keeps more of PBEsol's own screening.", "The Seebeck coefficient and the power factor are from a model with these carriers alone, in which the conductivity is a power of the energy, fitted to the Boltzmann equation's solution. The power factor is the highest within the doping that the model covers, at about 8 × 10¹⁸ per cm³. The model leaves out scattering by dopants, screening by their carriers, and phonon drag. In our tests on 19 samples of seven crystals, within the doping that it covers, it gave 0.3 to 1.4 times the measured Seebeck coefficients, and typically 0.8 times. It gave 1.2 to 6 times four measured power factors.", "With PBEsol's own bands (conductivity mass 0.44 mₑ) and electronic permittivity (11.6), the mobility would be about the same. With a third as many wavevectors for the carriers, the mobility changes by under 2%. That is for the mean. The coarser mesh gives 740 in the basal plane and 300 along c.", "The remaining notes are on the crystal's structure and ground state.", "At its size, the gap in r²SCAN is typically 20 to 40% too narrow, by our tests, and can be under half the real one."]}, "run_times": {"this_property": ["ABINIT, PBEsol search for band valleys with its ground state (8 atoms): 2.6 min on 32 vCPUs (Intel Xeon).", "ABINIT, PBEsol DFPT electron–phonon coupling with its ground state and iterative Boltzmann mobilities (8 atoms, 72-point q-mesh, k-meshes up to 104×104×14 near the band edge): 1.9 h on 60 vCPUs (Intel Xeon)."]}}